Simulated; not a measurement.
{"film": "amorphous In–Ga–Zn oxide (In:Ga:Zn = 3:1:1)", "defect": "one H in an oxygen vacancy", "method": "Plane-wave PAW DFT in VASP 6.6.1, with the potentials In_d, Ga_d_GW, Zn, O and H, at 450 eV, in a periodic amorphous cell of about 72 metal atoms, made self-consistent at the one k-point (¼, ¼, ¼). Each run begins with a rough one in PBEsol, which in a charged cell gives a BRMIX warning, as it starts from neutral atoms. Every run is a single point at a structure that r²SCAN relaxed in our DFT code, in a cell that a learned potential had quenched. A defect's structure is a minimum from a search about one site. It needn't be the lowest there, nor its charge the stable one. The cell has one defect for about 100 O, and a uniform background cancels any charge. Its O are matched to the perfect film's by the least movement, which also names any vacant site, and a distance from the defect is from the nearest of that site and its H. r²SCAN and LAK are meta-GGAs, and HSE06 is a screened hybrid. A hyperfine coupling, as ESR or ENDOR sees it, is between the cell's one unpaired electron and a nucleus, with the atoms at rest, scalar relativity and no spin–orbit coupling. It has an isotropic (Fermi contact) part and a dipolar one, and its principal values include both. The core's polarisation is included for O, and left out for the metals. The nuclear g-factors are 5.586 for ¹H, −0.758 for ¹⁷O, 1.231 for ¹¹⁵In, 1.344 for ⁶⁹Ga and 0.350 for ⁶⁷Zn, from PySCF's table. An atom's spin is that within its own sphere, so the atoms' spins add up to less than one, and H's small sphere holds only about 37% of a neutral H atom's. The spread is the share of the atoms over which the spin lies, by the participation ratio of their spins' sizes. The pattern's standard deviation is that in field of all the ESR lines together, resolved splittings included, from the couplings of all the cell's In, Ga and H, taken as those isotopes, over all directions, at a g of 2 and in a much greater field. It isn't one line's width, and where one nucleus gives most of it, ESR may see separate lines. In, Ga and Zn count as bonded to O within 2.65, 2.35 and 2.5 Å, and to H within 2.45, 2.2 and 2.25, and H to O within 1.3.", "film's_making": "The film is modelled by 8 cubic, periodic and stoichiometric cells of 168 atoms, with no surface and no hydrogen of their own. A learned potential cooled each from a melt, at 10 K/ps from 1,900 to 700 K, at no pressure. r²SCAN relaxed the cells to zero pressure, though a cube keeps a shear stress of about 1 GPa, and aged them: it put a vacancy (neutral, and +2) or a proton at each O, or a hydride beside each metal atom, relaxed, undid that and relaxed again, and kept any form that was over 0.04 eV lower with no O–O or metal–metal bond. A wider search can still find lower ones. A sputtered or ALD film isn't made so, and its structure may differ.", "known_errors": "Such a form is almost never the stable one, and many sites have none. Of about 2,100, 99% lay over the mean of the two neighbouring charges in HSE06, and a neutral H atom by 1.7 to 3.2 eV. In eight small radicals in r²SCAN, each element's largest principal values were on average within 3% of those of PySCF with all electrons. In another, whose spin lies in a p orbital of O, r²SCAN's isotropic part there was 50% too large, and HSE06's 4%. At a Zn with spin in its d shell, the core's term that is left out can exceed the isotropic coupling. In six defects' cells in r²SCAN, four k-points moved the largest isotropic coupling by at most 3%, though in three the gap closed, so a larger cell, which wasn't tried, might not hold the electron so. LAK's and HSE06's values are at r²SCAN's structure, and would differ at their own. No second code has repeated a film.", "lab_check": "Against the largest principal values at ten nuclei, of interstitial Zn in ZnSe, H in CaF₂, muonium in MgO and the radicals ZnH, GaO and InO, HSE06's median miss was 5%, with eight within 30%, which passes our bars of 15% and three quarters. r²SCAN's was 5%, and LAK's 6%. But the only Ga and In among them, in GaO and InO, were 46 and 68% too small in HSE06, 30 and 44% in r²SCAN, and 10 and 12% in LAK. We found no measured coupling of a vacancy, or in a film.", "series": "Hyperfine couplings: single H atoms in oxygen vacancies in amorphous In–Ga–Zn oxide (In:Ga:Zn = 3:1:1)", "cell": {"name": "cell 6, site 152", "atoms_with_no_defect": "In42 Ga14 Zn14 O98", "side_Å": 13.04, "film's_density_g/cm³": 6.27}, "charge": "0", "hydrogen_is": "H on metal", "metals_about_the_vacant_site_in_the_perfect_film": "In2Zn2", "atoms_within_4_Å_of_the_defect_or_described_below,_by_their_numbers_in_this_cell,_xyz_in_Å": "the vacant site: -0.80 0.19 -0.37; H 167: 0.00 0.00 0.00; Zn 68: -0.65 -1.45 0.33; In 25: 0.55 1.53 -1.17; O 150: -1.10 1.11 -2.43; O 92: -2.41 -1.52 -0.48; Zn 65: -1.52 1.81 1.36; In 34: -2.26 -0.54 -2.27; O 139: 0.20 2.50 0.75; O 164: 2.63 0.51 -1.01; O 133: 0.27 -2.90 -0.75; O 80: 0.69 0.26 3.08; O 136: -0.88 -2.23 2.09; Ga 47: 3.17 -0.29 0.57; O 117: 1.08 -1.09 -2.85; O 91: -2.98 2.52 0.36; O 89: -2.38 0.55 2.56; Zn 67: -1.87 3.00 -2.52; O 124: -0.20 3.64 -1.71; In 9: 1.05 2.30 2.84; O 126: -4.25 0.22 -2.07; Zn 56: -4.30 1.78 -0.79; Zn 57: -4.19 -1.69 0.15; Zn 66: 0.42 -2.85 -2.67; O 98: 2.18 -2.48 2.20; O 128: 1.61 2.05 -3.02; Ga 53: 6.29 0.55 0.17; In 17: 3.11 -1.28 -2.43; In 40: 3.62 1.85 -2.36; O 127: 4.87 0.04 1.23", "about_this_form": ["This form is a separate and much higher structure, and not the next lower charge's form with one electron fewer.", "In r²SCAN this form's highest filled level lies over the conduction edge or within 0.3 eV of it, so in a larger cell the band may take its electrons."], "electrons": "one more than O²⁻, OH⁻, H⁻ and H₂ need", "spin's_spread": {"r²SCAN": 0.025, "LAK": 0.025, "HSE06": 0.021}, "atom_with_the_most_spin_in_its_sphere": {"r²SCAN": "Ga 47", "LAK": "Ga 47", "HSE06": "Ga 47"}, "nuclei,_which_are_any_H_and_the_atoms_with_the_most_spin_or_contact_density": [{"nucleus": "¹H of atom 167", "neighbours_(and_how_many_O_each_metal_has)": "Zn at 1.62 Å (3 O), In at 2.00 Å (5 O); nearest O at 2.62 and 2.86 Å", "spin_in_s,_p_and_d": {"r²SCAN": "0.006 0.000 0.000", "LAK": "0.006 0.000 0.000", "HSE06": "0.005 0.000 0.000"}, "isotropic_coupling_MHz": {"r²SCAN": 25.5, "LAK": 24.6, "HSE06": 20.3}, "principal_values_MHz": {"r²SCAN": [23.3, 23.7, 29.4], "LAK": [22.4, 22.9, 28.5], "HSE06": [17.9, 18.2, 24.7]}}, {"nucleus": "⁶⁹Ga of atom 47", "neighbours": "O at 1.85, 1.85 and 2.03 Å; nearest metal In at 3.17 Å", "from_the_defect_Å": 3.23, "in_the_perfect_film": "O at 1.81, 1.85, 1.87 and 1.90 Å; nearest metal In at 3.01 Å", "moved_from_there_Å": 2.04, "spin_in_s,_p_and_d": {"r²SCAN": "0.183 0.125 0.001", "LAK": "0.191 0.125 -0.001", "HSE06": "0.193 0.127 0.004"}, "isotropic_coupling_MHz": {"r²SCAN": 3606, "LAK": 3847, "HSE06": 3766}, "principal_values_MHz": {"r²SCAN": [3531, 3532, 3754], "LAK": [3766, 3767, 4007], "HSE06": [3689, 3689, 3920]}}, {"nucleus": "¹⁷O of atom 127", "neighbours_(and_how_many_O_each_metal_has)": "Ga at 1.84 Å (4 O), Ga at 1.85 Å (3 O), Zn at 1.94 Å (4 O)", "from_the_defect_Å": 5.02, "in_the_perfect_film": "Ga at 1.84 Å (4 O), Ga at 1.85 Å (4 O), Zn at 1.96 Å (4 O)", "moved_from_there_Å": 0.53, "spin_in_s,_p_and_d": {"r²SCAN": "0.010 0.039 0.000", "LAK": "0.010 0.044 0.000", "HSE06": "0.011 0.039 0.000"}, "isotropic_coupling_MHz": {"r²SCAN": -92, "LAK": -93, "HSE06": -97}, "principal_values_MHz": {"r²SCAN": [-83, -84, -108], "LAK": [-85, -85, -110], "HSE06": [-88, -88, -114]}}, {"nucleus": "¹⁷O of atom 164", "neighbours_(and_how_many_O_each_metal_has)": "Ga at 1.85 Å (3 O), In at 2.15 Å (5 O), In at 2.32 Å (5 O), In at 2.34 Å (5 O)", "from_the_defect_Å": 2.86, "in_the_perfect_film": "Ga at 1.87 Å (4 O), In at 2.15 Å (6 O), In at 2.21 Å (5 O)", "moved_from_there_Å": 0.49, "spin_in_s,_p_and_d": {"r²SCAN": "0.007 0.040 0.000", "LAK": "0.007 0.045 0.000", "HSE06": "0.007 0.040 0.000"}, "isotropic_coupling_MHz": {"r²SCAN": -62.3, "LAK": -63.9, "HSE06": -65.6}, "principal_values_MHz": {"r²SCAN": [-53.6, -53.7, -79.6], "LAK": [-55.1, -55.3, -81.3], "HSE06": [-56.7, -57.0, -83.1]}}, {"nucleus": "⁶⁹Ga of atom 53", "neighbours": "O at 1.80, 1.84, 1.87 and 1.92 Å; nearest metal Zn at 2.91 Å", "from_the_defect_Å": 5.99, "in_the_perfect_film": "O at 1.81, 1.84, 1.84 and 1.87 Å; nearest metal Zn at 2.92 Å", "moved_from_there_Å": 0.14, "spin_in_s,_p_and_d": {"r²SCAN": "0.008 0.005 0.001", "LAK": "0.007 0.005 0.001", "HSE06": "0.007 0.005 0.001"}, "isotropic_coupling_MHz": {"r²SCAN": 151, "LAK": 142, "HSE06": 139}, "principal_values_MHz": {"r²SCAN": [146, 147, 158], "LAK": [137, 138, 150], "HSE06": [134, 135, 147]}}, {"nucleus": "¹¹⁵In of atom 40", "neighbours": "O at 2.02, 2.03, 2.12, 2.15 and 2.44 Å; nearest metal In at 3.17 Å", "from_the_defect_Å": 4.7, "in_the_perfect_film": "O at 2.01, 2.10, 2.12, 2.17 and 2.21 Å; nearest metal Ga at 3.01 Å", "moved_from_there_Å": 0.14, "spin_in_s,_p_and_d": {"r²SCAN": "0.004 0.003 0.001", "LAK": "0.003 0.003 0.001", "HSE06": "0.004 0.003 0.001"}, "isotropic_coupling_MHz": {"r²SCAN": 117, "LAK": 100, "HSE06": 106}, "principal_values_MHz": {"r²SCAN": [113, 114, 124], "LAK": [96, 97, 108], "HSE06": [102, 103, 115]}}, {"nucleus": "¹¹⁵In of atom 17", "from_the_defect_Å": 4.15, "in_the_perfect_film": "O at 1.99, 2.04, 2.07 and 2.10 Å; nearest metal Zn at 3.02 Å", "moved_from_there_Å": 0.15, "spin_in_s,_p_and_d": {"r²SCAN": "0.004 0.001 0.000", "LAK": "0.004 0.001 0.000", "HSE06": "0.004 0.001 0.000"}, "isotropic_coupling_MHz": {"r²SCAN": 137, "LAK": 110, "HSE06": 125}, "principal_values_MHz": {"r²SCAN": [135, 135, 140], "LAK": [108, 108, 113], "HSE06": [123, 123, 129]}}], "ESR_pattern's_standard_deviation_mT": {"whole": {"r²SCAN": 146.5, "LAK": 155.2, "HSE06": 152.3}, "without_the_nucleus_that_adds_most": {"r²SCAN": 26.5, "LAK": 21.5, "HSE06": 23.1}}, "run_times": ["r²SCAN single point with spin, and hyperfine couplings, in VASP (168 atoms): 2,390 s on 16 vCPUs (AMD EPYC).", "LAK single point with spin, and hyperfine couplings, in VASP (168 atoms): 1,739 s on 16 vCPUs (Intel Xeon).", "HSE06 single point with spin, and hyperfine couplings, in VASP (168 atoms): 2,735 s on 32 vCPUs (AMD EPYC)."]}